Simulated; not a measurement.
{"material": "amorphous Hf₇₃Lu₂₇ oxide", "nominal_atomic_percent": {"Hf": 25.48, "Lu": 9.42, "O": 65.1}, "how_its_cells_were_made": "The learned potential PET-MAD-S 1.6 cooled 6 melts of about 102 atoms (starting temperature 4200 to 4500 K) at 93 to 99 K/ps, with its pressure corrected to DFT's, to 45% of their starting temperature, and then to 300 K in a few ps. VASP, in r²SCAN+rVV10 without spin, then relaxed each glass's atoms and volume at 0 K. Springs kept the hot anions from pairing. So fast a quench leaves more disorder than a real glass has, and the composition may really crystallise or unmix.", "cell": "Number 6 of 6. One cell's values scatter about the glass's.", "atoms_in_the_cell": {"Hf": 26, "Lu": 10, "O": 67}, "structure": {"method": "A learned potential's quench, last relaxed in r²SCAN+rVV10 by our DFT code.", "cubic_cell_side_angstrom": 11.05, "positions_angstrom": {"Hf": [[0.91, 4.68, 3.52], [2.35, 4.96, 0.57], [8.45, 8.09, 10.94], [2.48, 10.17, 6.47], [0.79, 0.11, 3.06], [6.64, 3.08, 1.12], [5.92, 6.06, 10.41], [7.93, 1.92, 5.97], [9.41, 5.49, 5.42], [1.09, 4.48, 8.65], [4.47, 8.31, 0.92], [6.01, 10.55, 5.78], [2.61, 7.32, 9.21], [3.47, 1.02, 0.47], [6.61, 4.86, 7.19], [2.14, 1.36, 8.68], [9.74, 6.65, 8.48], [9.27, 2.71, 8.88], [3.21, 4.41, 6.14], [6.67, 0.1, 2.72], [5.34, 2.01, 8.12], [1.14, 6.79, 6.07], [7.98, 10.25, 8.45], [3.88, 6.01, 3.08], [0.27, 7.96, 1.1], [6.6, 4.92, 3.91]], "Lu": [[3.95, 2.54, 3.36], [0.5, 2.25, 5.88], [9.71, 5.14, 0.65], [9.42, 2.39, 2.93], [3.67, 9.91, 3.53], [0.46, 2.39, 0.26], [7.47, 8.0, 2.92], [4.93, 7.55, 6.86], [9.0, 0.05, 0.37], [4.84, 10.01, 9.14]], "O": [[4.6, 4.28, 4.61], [0.86, 6.67, 8.34], [7.96, 6.12, 10.27], [7.77, 1.43, 1.51], [3.13, 6.31, 7.07], [5.77, 6.61, 3.19], [3.2, 8.92, 8.08], [8.05, 9.86, 1.91], [5.84, 6.22, 8.43], [0.6, 4.54, 10.7], [8.0, 4.14, 2.27], [4.59, 7.78, 9.94], [0.78, 9.29, 2.53], [8.81, 8.41, 8.77], [6.37, 0.48, 8.84], [6.15, 9.27, 7.49], [2.43, 3.1, 7.68], [4.15, 6.09, 0.93], [10.68, 1.14, 4.3], [6.47, 7.58, 0.76], [9.14, 0.67, 9.28], [0.96, 4.67, 6.55], [9.23, 3.06, 10.89], [7.39, 9.78, 10.36], [7.33, 2.97, 8.05], [2.59, 0.8, 2.32], [6.95, 9.67, 4.32], [10.32, 6.9, 10.49], [1.17, 0.48, 7.2], [0.4, 2.49, 9.08], [5.94, 1.52, 6.25], [5.93, 6.08, 5.76], [2.17, 3.13, 4.71], [5.2, 1.55, 1.53], [0.97, 6.06, 1.81], [5.36, 9.62, 2.18], [2.79, 4.36, 2.52], [2.5, 5.91, 4.63], [8.38, 5.7, 7.24], [3.39, 7.93, 2.65], [4.05, 1.63, 9.67], [4.83, 3.82, 7.29], [10.12, 9.32, 0.19], [2.82, 5.33, 9.63], [2.57, 2.96, 0.45], [8.18, 6.29, 4.15], [1.99, 7.85, 11.0], [10.23, 7.03, 6.53], [10.09, 4.61, 8.67], [2.14, 10.97, 4.66], [3.98, 10.13, 0.06], [7.96, 11.01, 6.55], [11.05, 6.23, 4.38], [6.02, 4.07, 10.58], [9.67, 2.33, 6.89], [4.28, 9.31, 5.52], [1.4, 8.68, 5.92], [1.68, 0.67, 10.51], [3.86, 0.4, 7.56], [10.6, 0.95, 1.62], [10.98, 3.66, 2.04], [5.03, 0.51, 4.06], [5.46, 3.94, 2.45], [7.6, 3.96, 5.43], [7.75, 1.42, 4.07], [9.23, 7.24, 1.67], [10.29, 3.77, 4.57]]}}, "density": {"method": "The volume that VASP's r²SCAN+rVV10 gave after the learned potential's quench.", "known_error": "It was 4% from the measured density (root mean square) in 45 oxide glasses and dense films.", "g_per_cm3": 9.18}, "thermal_conductivity": {"method": "Calculated by the harmonic theory of Allen and Feldman, in r²SCAN+rVV10 without spin, by our plane-wave PAW DFT code. That relaxed the cell's atoms again at its volume, to 0.003 eV/Å, and found its force constants by perturbation theory, at 500 eV and Γ. They were interpolated to 4×4×4 wavevectors, with the long-ranged forces of the Born charges. A mode's diffusivity sums its couplings to the others by the heat flux, and we gave that sum's delta function a Gaussian's standard deviation of 1.1 meV, which is four spacings of the lower half of the modes. The modes have Bose–Einstein statistics, and the structure is frozen at every temperature. Anharmonicity, the long free paths of sound waves, any electrons' heat and a film's interfaces are left out.", "known_error": "It usually reads low, and it failed its check on films. For about 55 bulk oxide glasses at room temperature, it gave a median 0.8 of the measured value, and 0.65 to 1.1 for eight in ten. About a quarter of those were measured as diffusivities, which we multiplied by our own heat capacities. For 19 oxide and nitride films the median was 0.8 too, but that range was 0.5 to 1.6, and it predicted the changes between one laboratory's films no better than assuming none. In–Zn and In–Ga–Zn oxides read 0.45 to 0.75, and no oxide of Hf or Zr could be checked. Other temperatures are nearly unchecked, and the cold values can be much lower still, as Si₃N₄'s was at 100 K.", "at_300_k_w_per_m_k": 0.758, "along_x_y_and_z_at_300_k_w_per_m_k": [0.696, 0.768, 0.811], "by_temperature_w_per_m_k": {"100 K": 0.382, "150 K": 0.519, "200 K": 0.625, "250 K": 0.703, "300 K": 0.758, "400 K": 0.828, "500 K": 0.866, "600 K": 0.889}}, "dielectric_response": {"method": "Perturbation theory in r²SCAN+rVV10 by our DFT code, on a shifted 2×2×2 mesh, with the ions' part from the harmonic modes at Γ. One soft mode can dominate that part in a cell.", "known_error": "These weren't themselves checked against measurements. In 356 oxide cells both constants were a median 2% above those of a method in VASP, whose static constant erred by about 25% against measured oxides. That one was 1.6 to 1.8 times too high for five of nine films with much La or Zr, and only 0.4 to 0.6 of the four highest measured constants, those of Nb₂O₅, SrTa₂O₆, LaLuO₃ and a bismuth borate.", "electronic_dielectric_constant": 4.12, "static_dielectric_constant": 18.0, "mean_born_charges_e": {"Hf": 4.86, "Lu": 3.76, "O": -2.45}}, "run_times": ["r²SCAN+rVV10 relaxation, perturbation theory with a field and Allen–Feldman sums in our DFT code (103 atoms): 1,065 s on 16 vCPUs (AMD EPYC)."]}